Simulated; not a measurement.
{"formula": "Cd4TeSe3", "space_group": "R3m", "property": "point defect", "of": {"defect": "N on Se's site", "site": ["Se", "3a", 0, 0, 0.0612]}, "method": {"name": "r²SCAN+rVV10 supercell at one k-point, searched from several starting structures in PBEsol, corrected for its size, and set against HSE06's band edges", "program": "VASP 6.6.1, with our DFT code for the band edges and the permittivity, and pydefect 0.10.1 for the correction", "known_error": "Twenty-four acceptors' levels were 0.26 eV from measured ones on average, and mostly too deep; formation energies were 0.5 eV off for Schottky and Frenkel pairs, nearly all in halides, and a like calculation of neutral oxygen vacancies was 0.8 eV off."}, "notes": ["N₂ is taken as no richer than at 1000 K and 1 bar, and all else is at 0 K.", "Only the nearest neighbours are listed, so longer bonds may be left out.", "The remaining notes are on the crystal's structure and ground state.", "The ground state's two gaps alone don't show whether spin–orbit coupling has inverted the bands.", "With spin–orbit coupling a gap in r²SCAN+rVV10 is usually too narrow, unless the bands are inverted, so it needn't be nearer the real one than the gap without."], "caution": "Some of these results are doubtful; see the notes after them.", "values": {"host_band_gap_eV": 0.92, "stable_charges": [0, -1], "transition_levels": [{"charges": "0/-1", "above_valence_band_eV": 0.09, "below_conduction_band_eV": 0.83, "kind": "shallow acceptor"}], "formation_energy_with_fermi_level_at_valence_band_top_eV": {"0": 3.13, "-1": 3.21}, "formation_energy_with_fermi_level_in_mid_gap_eV": 2.76, "growth_for_these_energies": {"favours_the_defect": "most", "chemical_potentials_from_elements_at_0_K_eV": {"N": -1.03, "Se": -1.45}, "in_equilibrium_with": ["the phases into which the crystal would decompose, in its place", "elemental Cd", "N₂ gas at 1000 K and 1 bar", "solid CdTe from the Materials Project"]}}, "structure": {"cell": {"a": 4.388, "c": 42.991}, "sites": [["Cd", "3a", 0, 0, 0], ["Cd", "3a", 0, 0, 0.2419], ["Cd", "3a", 0, 0, 0.4943], ["Cd", "3a", 0, 0, 0.747], ["Te", "3a", 0, 0, 0.3074], ["Se", "3a", 0, 0, 0.0612], ["Se", "3a", 0, 0, 0.5559], ["Se", "3a", 0, 0, 0.8085]], "relaxed_in": "r²SCAN+rVV10", "starting_structure": "a calculated one from the Alexandria database"}, "ground_state": {"method": "r²SCAN+rVV10", "program": "our DFT code", "energy_above_hull_meV_per_atom": 14, "magnetic_order": "none"}, "notes_on_the_results": {"notes": ["Charges from +1 to −1 were calculated, in a supercell of 56 atoms whose images lie 11.6 Å apart. There, at one mean-value k-point, away from Γ, VASP relaxed eight defect structures with PBEsol, and then, with r²SCAN+rVV10, the best at each charge that the defect held. A relaxation stops, often at its first step in the second functional, once it is predicted to gain under 4 meV more in the first or 8 meV in the second, and that gain is counted. One that runs out of steps may have up to 50 meV left. The size correction (after Kumagai and Oba) uses a static permittivity of 9.8 to 10.0 by axis, from our DFT code's perturbation theory with r²SCAN. That functional gives this crystal a direct gap of only 0.53 eV, so the permittivity is a rough one, from a coarse k-mesh that avoids the points of high symmetry. Of three sites it is on the one that is lowest at a charge of −1, by 0.04 and 0.05 eV in PBEsol. Its other charges were started only there, and on another site its levels may differ.", "Aligned by the mean electrostatic potential, HSE06's valence-band top lies 0.22 eV below r²SCAN+rVV10's, and its conduction-band bottom 0.23 eV above r²SCAN+rVV10's, whose gap is 0.46 eV with the supercell's settings. These values leave out spin–orbit coupling, which narrows the ground state's gap by 0.26 eV. Unless it is said below, a deep level stays put while those edges move, so its depth changes by that edge's shift.", "The level (0/−1) is shallow: no deeper state of its hole was found by a search that began in PBEsol, and a hydrogen-like model with a calculated band mass of 0.62 free-electron masses binds it by roughly 0.086 eV.", "At a charge of −1, it has 4 Cd at 2.17 to 2.19 Å, where Se had 4 Cd at 2.63 to 2.66 Å.", "These energies put the crystal 14 meV per atom above its competing phases of other formulas, which is within the functional's error, so it is taken as level with them, which narrows the chemical potentials' range or fixes them.", "With the Fermi level at the valence-band top, the formation energy is 3.75 eV at a charge of +1. By these runs that charge is never stable, and in a larger cell the defect may not keep it.", "The remaining notes are on the crystal's structure and ground state.", "Another structure of this formula, one from the Materials Project in space group Pmm2, lies 6 meV per atom below the crystal.", "In r²SCAN+rVV10, a gap as narrow as this crystal's is often half the real one, or less."]}, "run_times": {"this_property": ["Our DFT code, r²SCAN single point, 2 runs (8 atoms): 10 s (49 k-points) and 12 s (196 k-points) on 4 vCPUs (AMD EPYC).", "Our DFT code, r²SCAN single point with band energies, 3 runs (8 atoms): from 11 s (100 k-points, bands at 4 k-points) to 22 s (98 k-points, bands at 59 k-points) on 4 vCPUs (AMD EPYC), summing to 45 s.", "Our DFT code, HSE06 single point (8 atoms, 100 k-points): 40 min on 16 vCPUs (AMD EPYC).", "Our DFT code, r²SCAN DFPT permittivity and Born charges with their ground state (8 atoms, 49 k-points): 7.3 min on 4 vCPUs (AMD EPYC).", "Our DFT code, r²SCAN DFPT Γ-point phonons with their ground state (8 atoms, 49 k-points): 9.7 min on 16 vCPUs (AMD EPYC).", "pydefect, finite-size charge corrections, 8 runs: 2 to 4 s each on 4 vCPUs, summing to 20 s.", "Its runs, timed or not, include those on the perfect crystal, and any on an element, but not those behind its hull of competing phases."]}}